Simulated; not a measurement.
{"formula": "Sr2SnSe5", "space_group": "P2_12_12", "property": "relaxed structure and ground state", "method": {"name": "PBEsol", "program": "dft", "in_general": "The crystal is relaxed with density functional theory in a plane-wave PAW code, using PBEsol, a GGA functional, with spin. DFT starts from a learned potential's guess (PET-MAD or PET-OMat) where that lies near the starting structure, and from the starting structure too where the guess goes far. A few collinear magnetic orders are tried wherever a moment survives, and the relaxation keeps the starting symmetry unless such an order lowers it. All this is at 0 K, for perfectly ordered crystals, without zero-point energy, spin–orbit coupling, a Hubbard U or long-range dispersion forces."}, "values": {"volume_Å3_per_atom": 26.27, "density_g_per_cm3": 5.44, "formation_energy_eV_per_atom": -1.199, "band_gap_eV": 0.87, "least_direct_gap_eV": 0.95, "magnetic_order": "none"}, "structure": {"cell": {"a": 12.031, "b": 16.385, "c": 8.528}, "sites": [["Sr", "4c", 0.1161, 0.1782, 0.2565], ["Sr", "4c", 0.1183, 0.179, 0.7593], ["Sr", "4c", 0.2472, 0.4304, 0.2414], ["Sr", "4c", 0.2483, 0.4301, 0.7377], ["Sn", "4c", 0.0529, 0.6061, 0.5034], ["Sn", "4c", 0.0892, 0.6723, 0.9836], ["Se", "2a", 0, 0, 0.3413], ["Se", "2a", 0, 0, 0.8373], ["Se", "2b", 0, 0.5, 0.2731], ["Se", "2b", 0, 0.5, 0.7276], ["Se", "4c", 0.0575, 0.8891, 0.5146], ["Se", "4c", 0.0618, 0.8902, 0.0153], ["Se", "4c", 0.1234, 0.325, 0.9941], ["Se", "4c", 0.1342, 0.3178, 0.4945], ["Se", "4c", 0.1272, 0.7386, 0.7133], ["Se", "4c", 0.1305, 0.7506, 0.2345], ["Se", "4c", 0.2396, 0.0723, 0.5146], ["Se", "4c", 0.2485, 0.5698, 0.9864]], "relaxed_in": "PBEsol", "starting_structure": "a measured one from the Crystallography Open Database", "before_relaxation": {"space_group": "P2_12_12", "cell": {"a": 12.057, "b": 16.583, "c": 8.639}, "sites": [["Sr", "4c", 0.1148, 0.1787, 0.2545], ["Sr", "4c", 0.1172, 0.1793, 0.7584], ["Sr", "4c", 0.2457, 0.4294, 0.2415], ["Sr", "4c", 0.247, 0.4291, 0.7404], ["Sn", "4c", 0.053, 0.6034, 0.5], ["Sn", "4c", 0.0927, 0.674, 0.9855], ["Se", "2a", 0, 0, 0.3489], ["Se", "2a", 0, 0, 0.8433], ["Se", "2b", 0, 0.5, 0.273], ["Se", "2b", 0, 0.5, 0.7204], ["Se", "4c", 0.0579, 0.8914, 0.5117], ["Se", "4c", 0.061, 0.8933, 0.0115], ["Se", "4c", 0.1179, 0.3254, 0.9945], ["Se", "4c", 0.1279, 0.3186, 0.495], ["Se", "4c", 0.1309, 0.7389, 0.723], ["Se", "4c", 0.1333, 0.7482, 0.2344], ["Se", "4c", 0.2424, 0.0731, 0.5132], ["Se", "4c", 0.2454, 0.5698, 0.9876]]}}, "measured": ["Measured at an unlisted temperature: a = 12.057 Å, b = 16.583 Å and c = 8.639 Å (Assoud et al., Chemistry of Materials, 2004; COD 4000404). The relaxed volume is 2.7% smaller. In the measured cell, the relaxed fractional coordinates put every atom within 0.10 Å of its measured place. One Se atom's 2 nearest Se in the measured crystal lie at a mean of 2.40 Å, and in the relaxed one the same atoms lie at a mean of 2.47 Å. Either the calculation or the measurement may be at fault, since published coordinates are often much less sure than the cell."], "notes_on_the_results": {"notes": ["Relaxed Sr₂SnSe₅: space group P2_12_12, 64 atoms in the primitive cell, 26.27 Å³ per atom, 5.44 g/cm³", "Neighbours: Sr1, Sr2 and Sr3 have 9 Se at 3.07 to 3.51 Å. Sr4 has 9 Se at 3.09 to 3.31 Å. Sn1 has 6 Se (5 at 2.56 to 2.95 and 1 at 3.43 Å). Sn2 has 4 Se at 2.54 to 2.59 Å [SnSe₄, with angles of 99 to 140°]. Se1 and Se2 have 2 Se at 2.44 to 2.47 Å (104 to 106° apart) and 4 Sr at 3.31 to 3.33 Å. Se3 and Se4 have 2 Sn at 2.66 to 2.70 Å (87 to 88° apart) and 2 Sr at 3.20 Å. Se5 and Se6 have 1 Se at 2.44 to 2.47 Å and 4 Sr at 3.17 to 3.28 Å. Se7, Se8, Se11 and Se12 have 1 Sn at 2.55 to 2.58 Å and 4 Sr at 3.07 to 3.29 Å. Se9 has 2 Sn at 2.59 and 2.95 Å (100° apart) and 3 Sr (1 at 3.25, 1 at 3.27 and 1 at 3.51 Å). Se10 has 2 Sn at 2.54 and 3.43 Å and 3 Sr (1 at 3.19, 1 at 3.24 and 1 at 3.29 Å). The shortest Sn–Sn distance is 3.70 Å and Sr–Sn 3.98 Å.", "Formation energy: −1.199 eV per atom, from fcc Sr (space group Fm-3m), white Sn (space group I4_1/amd; PBEsol puts this form 26 meV per atom lower than grey Sn) and trigonal Se (space group P3_121).", "Magnetism: no moments survive from a start with parallel spins.", "Band gap (PBEsol): 0.87 eV, indirect, from the zone-boundary point k = (0, 0, 0.5) to Γ. The least direct gap is 0.95 eV, at a point near k = (0, 0.17, 0). Here k is in the reciprocal axes of the conventional cell."]}, "run_times": {"this_calculation": ["The learned potential PET-MAD, first guess at the structure, which DFT may not use (64 atoms): 13 s on 4 vCPUs (AMD EPYC).", "PBEsol single point, 2 runs (64 atoms): 79 s (8 k-points, spin-polarised) and 3.5 min (45 k-points) on 16 vCPUs (Intel Xeon).", "PBEsol relaxation (64 atoms, 12 k-points, 8 steps): 90 s on 16 vCPUs (AMD EPYC).", "PBEsol single point with band energies, 3 runs (64 atoms, 18 k-points): from 1.9 min (bands at 14 k-points) to 2.4 min (bands at 36 k-points) on 16 vCPUs, summing to 6.5 min.", "Together these used 3.4 vCPU-hours."]}}